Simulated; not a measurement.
{"formula": "CaGeSe2", "space_group": "P2_1/m", "property": "refractive index and optical absorption", "method": {"name": "r²SCAN+rVV10 by independent particles, moved to HSE06's gap, without excitons, local fields, phonons or spin–orbit coupling", "program": "dft", "known_error": "In our tests on 54 crystals with direct gaps over 1.2 eV, it missed the refractive index measured below the gap by 3% on average, while Abbe numbers were about a quarter too high, and absorption near the edge was often only half the measured."}, "notes": ["The onsets share the error of HSE06's gap. In our tests on 150 semiconductors to which it gave 1 to 4 eV, HSE06 missed the measured gap by 0.3 eV on average, and was up to about 1 eV too narrow in ionic ones.", "Coordinates of k are in the reciprocal axes of the conventional cell."], "caution": "Some of these results are doubtful; see the notes after them.", "values": {"refractive_index_at_long_wavelengths": 3.31, "electronic_permittivity": 11.0, "refractive_index_at_589_nm": 4.03, "refractive_index_at_589_nm_by_polarisation": {"at 35° from c": 3.44, "at 16° from a": 3.78, "along b": 4.85}, "birefringence_at_long_wavelengths": 0.528, "birefringence_at_589_nm": 1.407, "abbe_number": null, "onset_of_direct_absorption_at_1_per_μm_eV": 1.27, "onset_above_band_gap_eV": 0.02, "onset_of_direct_absorption_at_10_per_μm_eV": 1.65, "direct_absorption_at_589_nm_per_μm": 16, "efficiency_of_an_ideal_solar_cell_0.5_μm_thick_by_direct_absorption_percent": 32.1}, "structure": {"cell": {"a": 4.179, "b": 4.041, "c": 12.331, "beta": 108.93}, "sites": [["Ca", "2e", 0.1225, 0.25, 0.3723], ["Ge", "2e", 0.5765, 0.25, 0.8757], ["Se", "2e", -0.1742, 0.25, 0.1209], ["Se", "2e", 0.3766, 0.25, 0.6286]], "relaxed_in": "r²SCAN+rVV10", "starting_structure": "a calculated one from the Open Quantum Materials Database"}, "ground_state": {"method": "r²SCAN+rVV10", "program": "dft", "energy_above_hull_meV_per_atom": 66, "magnetic_order": "none"}, "notes_on_the_results": {"notes": ["Every transition is moved up by 0.26 eV, which makes the least direct gap 1.27 eV, as in HSE06. That is also its band gap, to within 0.02 eV.", "The transition across r²SCAN+rVV10's least direct gap, at a point near k = (0.45, 0, −0.25), is allowed: its Kane energy 2|p|²/m is 1.38 eV, as a mean over polarisations.", "Some polarisation reaches 1 per μm at 1.27 eV, and at 1.74 eV all of them do, a spread of 0.47 eV. The first polarisation lies at 4° from a and the last nearly perpendicular to the ab plane, 90° apart.", "Up to 8 eV, the mean ε₂, smoothed by 0.1 eV, has peaks of 13 at 3.1 eV and 13 at 4.0 eV.", "Light of 589 nm lies above the direct gap, so the index there is the real part of a complex one, which we haven't tested and which can change fast with the wavelength. The mean index rises by 0.0514 from 656 to 486 nm, for an Abbe number of 59.0, which doesn't count, since the crystal absorbs at or near those wavelengths.", "The mean indices, the absorption, its onsets and the efficiency are from n and k averaged over the three principal polarisations, whose permittivities are the eigenvalues of the complex tensor. The electronic permittivity is the mean of those eigenvalues in the static limit, and so needn't be the mean index squared. At 589 nm the three polarisations have indices of 3.46, 3.77 and 4.85, and coefficients 4πk/λ of 1.6, 12 and 33 per μm. The onsets that are given for single polarisations are for linear ones, which needn't be these. Where the polarisations differ much, a real film or powder can be far from their mean, depending on its grains' size and orientation.", "Sunlight (AM1.5G) offers 37.3 mA/cm² above the band gap of 1.26 eV, of which a film 500 nm thick on a mirror, with no reflection at its front, absorbs 36.3. With only the radiative loss of a perfect absorber with that gap, a film's efficiency would be 32.1%.", "The remaining notes are on the crystal's structure and ground state.", "The crystal's relaxation moved far from the starting structure.", "The crystal's strongest bonds, judged by their lengths, formed layers before its relaxation, and now form a three-dimensional network.", "Another structure of this formula, one from Alexandria in space group Pm, lies 29 meV per atom below the crystal.", "At its size, the gap in r²SCAN+rVV10 is typically 20 to 40% too narrow, by our tests, and can be under half the real one."]}, "run_times": {"this_property": ["HSE06 single point with band energies (8 atoms, 105 k-points, bands at 7 k-points): 29 s on 16 vCPUs (Intel Xeon).", "r²SCAN+rVV10 single point with independent-particle optics (8 atoms, 100 k-points, 50-point k-mesh for the optics, 103 bands, k·p interpolation between the k-points): 96 s on 4 vCPUs (Intel Xeon).", "r²SCAN+rVV10 single point with independent-particle optics (8 atoms, 100 k-points, 1 k-point for the optics, 23 empty bands): 45 s on 4 vCPUs (Intel Xeon).", "Together these used 17 vCPU-minutes."]}}